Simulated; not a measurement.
{"formula": "WMo2Te6", "space_group": "P-6m2", "property": "relaxed structure and formation energy", "method": {"name": "r²SCAN+rVV10", "program": "our DFT code", "known_error": "On layered crystals in our tests, it missed measured formation enthalpies by 0.08 eV per atom and volumes by 1.9% on average. Its competing phases and elements may have used any of our builds. Put on one zero, their energies agreed within 0.13 meV per atom in nine of ten, but about one magnetic run in fifty ended in another state."}, "notes": ["A learned potential took the relaxation's first steps, and DFT finished it. No distortion of lower symmetry was looked for, except any that an order of spins or orbitals brings, so the crystal may be unstable against one.", "The values with spin–orbit coupling rest on a further run, with no atom moved. All the others leave it out. In our tests on six compounds, our DFT code and VASP differed by 0.01 eV per atom on average in the coupling's effect on the formation energy.", "The hull is built from a list of measured and predicted phases of these elements, in the same method. Most of those were relaxed by a learned potential and then loosely by DFT, which in a few left the potential's cell as it was.", "In our tests the cohesive energies of 22 transition metals missed by 0.4 eV per atom on average, and a compound carries its elements' errors in proportion.", "A label such as Te1 counts that element's sites, in the structure's order.", "Through its 6 Te, W shares edges with 6 W. Through its 6 Te, Mo shares edges with 6 Mo.", "The formation energy is relative to bcc W, bcc Mo and trigonal Te.", "Without spin–orbit coupling, a narrow gap in r²SCAN+rVV10 of a compound of Sb, Te, Hg or Tl can be too wide as well as too narrow.", "With spin–orbit coupling a gap in r²SCAN+rVV10 is usually too narrow, so it needn't be nearer the real one than the gap without."], "caution": "Some of these results are doubtful; see the notes after them.", "values": {"formation_energy_eV_per_atom": -0.221, "energy_above_hull_meV_per_atom": 22, "cohesive_energy_eV_per_atom": 4.16, "band_gap_eV": 0.95, "gap_is_direct": false, "least_direct_gap_eV": 1.01, "density_g_per_cm3": 7.93, "volume_Å3_per_atom": 26.56, "magnetic_order": "none", "formation_energy_with_spin_orbit_eV_per_atom": -0.205, "band_gap_with_spin_orbit_eV": 0.69, "least_direct_gap_with_spin_orbit_eV": 0.75, "dimensions_of_bonding": 2, "is_polar": false, "nearest_neighbours_Å": {"Mo–Te": 2.72, "W–Te": 2.72}, "neighbours": {"W": "6 Te at 2.72 Å and 6 W at 3.54 Å [WTe₆ trigonal prism]", "Mo": "6 Te at 2.72 Å [MoTe₆ trigonal prism]", "Te1": "3 Mo at 2.72 Å", "Te2": "3 Mo at 2.72 Å", "Te3": "3 W at 2.72 Å"}, "shortest_distances_of_other_pairs_Å": {"Mo–Mo": 3.54}, "lowest_mixture_of_other_formulas": [{"formula": "MoTe2", "space_group": "P6_3/mmc", "share_of_atoms": 0.667, "formation_energy_eV_per_atom": -0.306, "structure_is_from": "the Materials Project"}, {"formula": "WTe2", "space_group": "Pmn2_1", "share_of_atoms": 0.333, "formation_energy_eV_per_atom": -0.115, "structure_is_from": "the Materials Project"}], "energy_above_that_mixture_meV_per_atom": 22}, "structure": {"cell": {"a": 3.539, "c": 22.032}, "sites": [["W", "1a", 0, 0, 0], ["Mo", "2h", "1/3", "2/3", 0.3223], ["Te", "2g", 0, 0, 0.2408], ["Te", "2g", 0, 0, 0.4037], ["Te", "2h", "1/3", "2/3", 0.0817]], "relaxed_in": "r²SCAN+rVV10", "before_relaxation": {"source": "a calculated one from the Alexandria database", "space_group": "P-6m2", "cell": {"a": 3.555, "c": 23.361}, "sites": [["W", "1a", 0, 0, 0], ["Mo", "2h", "1/3", "2/3", 0.3184], ["Te", "2g", 0, 0, 0.2409], ["Te", "2g", 0, 0, 0.3959], ["Te", "2h", "1/3", "2/3", 0.0779]]}}, "notes_on_the_results": {"notes": ["In a separate calculation of its elastic constants at 0 K, a strain lowered the structure's energy, so it came out mechanically unstable. These values are for it undistorted.", "The strongest bonds, judged by their lengths, form layers, and the shortest contact between those is Te–Te at 4.06 Å.", "Another structure of this formula, one from the Materials Project in space group P3m1, lies 17 meV per atom above the crystal.", "No moments survive from a start with parallel spins.", "The band gap is indirect, from H to a point near k = (0.2, 0.2, 0). The least direct gap lies at H. Here k is in the reciprocal axes of the conventional cell."]}, "run_times": {"relaxation_and_ground_state": ["The learned potential PET-MAD, first guess at the structure, which DFT may not use (9 atoms): 15 s on 4 vCPUs (AMD EPYC).", "Our DFT code, r²SCAN+rVV10 single point, 2 runs (9 atoms): 13 s (98 k-points) and 19 s (49 k-points, spin-polarised) on 4 vCPUs (AMD EPYC).", "Our DFT code, r²SCAN+rVV10 relaxation (9 atoms, 49 k-points, 6 steps): 20 s on 4 vCPUs (AMD EPYC).", "Our DFT code, r²SCAN+rVV10 relaxation (9 atoms, 242 k-points, 2 steps): 11 s on 16 vCPUs (AMD EPYC).", "Our DFT code, r²SCAN+rVV10 single point with band energies (9 atoms, 162 k-points, bands at 75 k-points): 13 s on 16 vCPUs (AMD EPYC).", "Our DFT code, r²SCAN+rVV10 single point with band energies (9 atoms, 162 k-points, bands at 27 k-points): 24 s on 4 vCPUs (AMD EPYC).", "Our DFT code, r²SCAN+rVV10+SOC single point with band energies, 2 runs (9 atoms, 98 k-points): 19 s (with a search for the band edges over many further k-points) and 22 s (bands at 11 k-points) on 16 vCPUs (AMD EPYC).", "Together these used 23 vCPU-minutes."]}}